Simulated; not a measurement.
{"formula": "Sc4NiZn", "space_group": "F-43m", "property": "relaxed structure and formation energy", "method": {"name": "r²SCAN", "program": "dft", "known_error": "On alloys and other crystals with few anions or none in our tests, it missed measured formation enthalpies by 0.05 eV per atom and volumes by 1.5% on average. Its competing phases and elements may have used any of our builds. Put on one zero, their energies agreed within 0.13 meV per atom in nine of ten, but about one magnetic run in fifty ended in another state."}, "notes": ["A learned potential took the relaxation's first steps, and DFT finished it. No distortion of lower symmetry was looked for, except any that an order of spins or orbitals brings, so the crystal may be unstable against one.", "The hull is built from a list of measured and predicted phases of these elements, in the same method. Most of those were relaxed by a learned potential and then loosely by DFT, which in a few left the potential's cell as it was.", "In our tests the cohesive energies of 22 transition metals missed by 0.4 eV per atom on average, and a compound carries its elements' errors in proportion.", "The states at the Fermi level are averaged over about 0.1 eV.", "A label such as Sc1 counts that element's sites, in the structure's order.", "The formation energy is relative to hcp Sc (ferromagnetic in r²SCAN, unlike the real metal; the moments lower that metal by about 40 meV per Sc atom), ferromagnetic fcc Ni and hcp Zn.", "Our list of phases has no other structure of this formula, so none was compared."], "caution": "Some of these results are doubtful; see the notes after them.", "values": {"formation_energy_eV_per_atom": -0.315, "energy_above_hull_meV_per_atom": 7, "cohesive_energy_eV_per_atom": 4.02, "band_gap_eV": 0.0, "states_at_fermi_level_per_eV_per_atom": 1.02, "unenhanced_sommerfeld_coefficient_mJ_per_K2_per_mol_of_atoms": 2.4, "density_g_per_cm3": 4.28, "volume_Å3_per_atom": 19.67, "magnetic_order": "ferromagnetic", "kind_of_order_is_decided_in_this_method": false, "net_moment_μB_per_formula_unit": 1.0, "dimensions_of_bonding": 3, "is_polar": false, "nearest_neighbours_Å": {"Sc–Ni": 2.59, "Zn–Zn": 2.76, "Sc–Zn": 3.0}, "neighbours": {"Sc1": "3 Ni at 2.59 Å, 3 Zn at 3.00 Å and 6 Sc (3 at 3.17 and 3 at 3.26 Å)", "Sc2": "2 Zn at 3.00 Å, 10 Sc (2 at 3.17, 4 at 3.26 and 4 at 3.28 Å) and 2 Ni at 3.17 Å", "Sc3": "2 Ni at 2.59 Å (155° apart), 2 Zn at 3.18 Å and 10 Sc (2 at 3.26, 4 at 3.28 and 4 at 3.31 Å)", "Ni": "9 Sc (6 at 2.59 and 3 at 3.17 Å)", "Zn": "3 Zn at 2.76 Å and 9 Sc (6 at 3.00 and 3 at 3.18 Å) [icosahedron]"}, "shortest_distances_of_other_pairs_Å": {"Ni–Ni": 3.68}, "lowest_mixture_of_other_formulas": [{"formula": "Sc10NiZn3", "space_group": "P6_3/mmc", "share_of_atoms": 0.778, "formation_energy_eV_per_atom": -0.282, "structure_is_by_analogy": true}, {"formula": "ScNi", "space_group": "Pm-3m", "share_of_atoms": 0.222, "formation_energy_eV_per_atom": -0.466, "structure_is_from": "the Materials Project"}], "energy_above_that_mixture_meV_per_atom": 7}, "structure": {"cell": {"a": 12.361}, "sites": [["Sc", "16e", 0.1048, 0.1048, 0.1048], ["Sc", "24f", 0.3137, 0, 0], ["Sc", "24g", 0.5604, 0.25, 0.25], ["Ni", "16e", 0.8949, 0.8949, 0.8949], ["Zn", "16e", 0.3289, 0.3289, 0.3289]], "relaxed_in": "r²SCAN", "before_relaxation": {"source": "a calculated one from the Alexandria database", "space_group": "F-43m", "cell": {"a": 12.402}, "sites": [["Sc", "16e", 0.1059, 0.1059, 0.1059], ["Sc", "24f", 0.3141, 0, 0], ["Sc", "24g", 0.5608, 0.25, 0.25], ["Ni", "16e", 0.8955, 0.8955, 0.8955], ["Zn", "16e", 0.3303, 0.3303, 0.3303]]}}, "notes_on_the_results": {"notes": ["The relaxed crystal is itself among the listed phases, one from Alexandria.", "The magnetic order is undecided, since the lowest states are too close to rank with confidence. DFT often gives a metal weak moments that the real one lacks, so this one's may not be real."]}, "run_times": {"relaxation_and_ground_state": ["The learned potential PET-OMat, first guess at the structure, which DFT may not use (24 atoms): 9 s on 4 vCPUs (AMD EPYC).", "r²SCAN single point, 2 runs (24 atoms, spin-polarised): 52 s (3×3×3 k-mesh) and 3.8 min (6×6×6 k-mesh) on 4 vCPUs (Intel Xeon 6975P-C).", "r²SCAN relaxation (24 atoms, 5×5×5 k-mesh, spin-polarised, 5 steps): 3.1 min on 4 vCPUs (AMD EPYC 9R45).", "r²SCAN single point, 2 runs (24 atoms): 35 s (5×5×5 k-mesh, light settings) and 90 s (6×6×6 k-mesh) on 4 vCPUs (Intel Xeon).", "r²SCAN single point, 11 runs (spin-polarised, light settings): from 29 s (24 atoms, 128 k-points) to 6.6 min (48 atoms, 64 k-points) on 16 vCPUs, summing to 24 min.", "r²SCAN single point with band energies (24 atoms, 6×6×6 k-mesh, bands at 32 k-points, spin-polarised): 2.1 min on 4 vCPUs (AMD EPYC 9R05).", "Together these used 7.3 vCPU-hours."]}}